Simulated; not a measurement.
{"formula": "LaGaO3", "space_group": "Pm-3m", "property": "point defect", "of": {"defect": "O vacancy"}, "method": {"name": "r²SCAN supercell at one k-point, searched from several starting structures in PBEsol, corrected for its size, and set against HSE06's band edges", "program": "VASP 6.6.1, with our DFT code for the band edges and the permittivity, and pydefect 0.10.1 for the correction", "known_error": "Seven anion vacancies' levels were 0.6 eV from measured ones on average; formation energies were 0.5 eV off for Schottky and Frenkel pairs, nearly all in halides, and a like calculation of neutral oxygen vacancies was 0.8 eV off."}, "notes": ["Charges from +2 to 0 were calculated, in a supercell of 60 atoms whose images lie 9.5 Å apart. There, at one mean-value k-point, away from Γ, VASP relaxed four defect structures with PBEsol, and then, with r²SCAN, the best at each charge that the defect held. A relaxation stops, often at its first step in the second functional, once it is predicted to gain under 4 meV more in the first or 8 meV in the second, and that gain is counted. One that runs out of steps may have up to 50 meV left. The size correction (after Kumagai and Oba) uses a static permittivity of 90.", "The remaining notes are on the crystal's structure and ground state.", "The gap in r²SCAN is typically 20 to 30% too narrow, by our tests."], "caution": "Some of these results are doubtful; see the notes after them.", "structure": {"cell": {"a": 3.878}, "sites": [["La", "1a", 0, 0, 0], ["Ga", "1b", 0.5, 0.5, 0.5], ["O", "3c", 0, 0.5, 0.5]], "relaxed_in": "r²SCAN", "starting_structure": "a calculated one from the Materials Project"}, "values": {"stable_charges": null, "transition_levels": null, "formation_energy_with_fermi_level_at_valence_band_top_eV": null, "formation_energy_with_fermi_level_in_mid_gap_eV": null}, "ground_state": {"method": "r²SCAN", "program": "our DFT code", "energy_above_hull_meV_per_atom": 40, "magnetic_order": "none"}, "notes_on_the_results": {"notes": ["The band edges are HSE06's, by our DFT code, 4.7 eV apart. Aligned by the mean electrostatic potential, HSE06's valence-band top lies 0.72 eV below r²SCAN's, and its conduction-band bottom 0.13 eV above r²SCAN's, whose gap is 3.88 eV with the supercell's settings. Unless it is said below, a deep level stays put while those edges move, so its depth changes by that edge's shift.", "The defect's levels aren't settled, since at a charge of +2 and 0 the whole cell rearranged. Started from the same rearrangement, the perfect supercell falls by 3.61 eV in PBEsol, so at the search's rough settings the crystal itself isn't stable.", "These further numbers aren't settled. States at a charge of +2 and 0 aren't counted, since the whole cell rearranged. If they are counted, then by r²SCAN's own states, at +2 and 0, (+2/0) lies 1.53 eV below the conduction-band bottom. A rearranged cell's energy may include the 3.61 eV that the perfect supercell gains too. The formation energy in mid-gap is then −2.11 eV, under the conditions of growth that favour the defect most.", "The remaining notes are on the crystal's structure and ground state.", "The crystal lies 40 meV per atom above another structure of this formula, a measured one (COD 1526869) in space group Pnma."]}, "run_times": {"this_property": ["Our DFT code, r²SCAN single point (5 atoms, 256 k-points): 4 s on 4 vCPUs (AMD EPYC).", "Our DFT code, HSE06 single point with band energies, 2 runs (5 atoms, 5×5×5 k-mesh, bands at 1 k-point): 11 to 12 s each on 16 vCPUs (AMD EPYC).", "Our DFT code, r²SCAN single point with band energies (5 atoms, 500 k-points, bands at 4 k-points): 4 s on 4 vCPUs (AMD EPYC).", "Our DFT code, r²SCAN DFPT Γ-point phonons, permittivity and Born charges with their ground state (5 atoms, 256 k-points, further k-points of its own for the field's response): 15 s on 4 vCPUs (AMD EPYC).", "pydefect, finite-size charge corrections, 2 runs: 1 to 3 s each on 4 vCPUs.", "Its runs, timed or not, include those on the perfect crystal, and any on an element, but not those behind its hull of competing phases."]}}